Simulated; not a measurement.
{"material": "amorphous Si₈₇Al₁₃ oxynitride with 22% N", "family": "silicate glasses and oxynitrides", "design": {"base": "Si", "second": "Al", "second_percent": 13, "third": null, "third_percent": 0, "fourth": null, "fourth_percent": 0, "nitrogen": 22}, "nominal_atomic_percent": {"Al": 4.74, "N": 13.98, "O": 49.57, "Si": 31.71}, "method": "One cell of this glass, which learned potentials quenched from the melt and DFT then relaxed. One cell's values scatter about the glass's. Springs kept the hot anions from pairing. So fast a quench leaves more disorder than a real glass has, and the composition may really crystallise or unmix. VASP then calculated the cells in r²SCAN+rVV10 at one k-point, without spin. A cell counts as relaxed if no force is over 0.15 eV/Å. A learned potential proposes how the ions follow a strain or a field, and directions in which it slides are pinned. That can leave one cell's modulus a fifth too high. The moduli are Voigt's averages, an upper bound. Neighbours are counted within 1.32 times the cation's usual distance to its three nearest anions, and their means are over the cations. The mean bond length averages each kind of bond's median. The formation energy is from the elements' crystals and molecules, whose runs had their own cutoff and k-meshes, with no correction. The electrons' responses are plain r²SCAN's. The spectrum is of independent electrons on a finer mesh, with the empty bands raised by HSE06's shift. Tauc's line is fitted where α is 30,000 to 200,000 per cm, and no gap is given where it ends well below the cells' lowest transitions. The index is at 633 nm, from ε∞ in a finite field, with that spectrum's dispersion.", "check_against_measurements": {"summary": "Against measurements on dense films and bulk glasses of oxides and oxynitrides, this method's mean error, and its root-mean-square error in a change, were: density 1% low and 5% (45 cases); Young's modulus 18% low and 21% (29 cases); index 1% high and 3% (34 cases); dielectric constant κ 3% low and 37% (76 cases); Tauc gap 13% low and 23% (31 cases, and 1 with no value). Over amorphous materials of all sorts, they were 1% high and 2% for 50 bond lengths, and 1% high and 13% for 53 coordination numbers. No formation energy or thermal conductivity was compared.", "properties": {"density": {"bar": "met", "least_change_taken_as_resolved": "12%"}, "Young's modulus": {"bar": "missed, with an error in a change of 21% (23% among films), against a bar of 11% and 64% for predicting no change", "least_change_taken_as_resolved": "26%"}, "refractive index": {"bar": "missed, with an error in a change of 4.1% among films, against a bar of 3.5% and 19% for predicting no change", "least_change_taken_as_resolved": "7%"}, "dielectric constant κ": {"bar": "missed, with an error in a change of 37% (45% among films), against a bar of 15% and 90% for predicting no change", "least_change_taken_as_resolved": "57%"}, "Tauc gap": {"bar": "missed, with an error in a change of 23%, against a bar of 9% and 39% for predicting no change", "least_change_taken_as_resolved": "26%"}, "mean bond length": {"bar": "missed, with an error in a change of 2.7% among films, against a bar of 2% and 22% for predicting no change", "least_change_taken_as_resolved": "4%"}, "mean coordination number": {"bar": "missed, with an error in a change of 13% (15% among films), against a bar of 10% and 69% for predicting no change", "least_change_taken_as_resolved": "17%"}}}, "atoms_in_the_cell": {"Al": 5, "N": 13, "O": 48, "Si": 30}, "density_g_per_cm3": 2.594, "youngs_modulus_gpa": 116.829, "mean_coordination": 4.057, "mean_bond_length_angstrom": 1.671, "formation_energy_ev_per_atom": -2.524, "static_dielectric_constant": 5.358, "refractive_index": 1.621, "tauc_gap_ev": 5.964, "bulk_modulus_gpa": 71.397, "shear_modulus_gpa": 47.597, "electronic_dielectric_constant": 2.587, "hse06_gap_between_levels_at_gamma_ev": 5.343, "failures": [], "structure_from_the_learned_potential": {"cubic_cell_side_angstrom": 10.75, "positions_angstrom": {"Al": [[4.033, 2.443, 7.974], [9.391, 1.01, 7.167], [3.235, 3.003, 2.651], [2.334, 4.174, 9.126], [3.038, 6.436, 0.177]], "N": [[8.09, 1.917, 8.037], [4.375, 4.077, 9.182], [5.243, 1.198, 8.417], [5.396, 0.801, 3.94], [10.633, 2.304, 3.23], [3.795, 2.043, 6.139], [1.952, 4.408, 2.983], [2.928, 8.301, 0.195], [4.292, 6.78, 9.572], [7.219, 1.114, 10.513], [3.941, 9.505, 2.538], [8.153, 3.994, 9.762], [5.472, 9.247, 0.064]], "O": [[2.523, 7.039, 2.271], [4.47, 5.753, 7.03], [5.3, 7.722, 5.361], [8.181, 9.091, 10.637], [6.823, 10.169, 8.783], [9.455, 1.907, 5.697], [7.104, 9.462, 4.369], [2.884, 1.321, 3.028], [9.044, 6.656, 4.209], [1.772, 4.594, 7.51], [9.046, 6.672, 9.734], [7.641, 8.036, 6.531], [3.569, 6.018, 4.536], [10.113, 0.406, 1.261], [2.364, 2.345, 8.877], [6.626, 10.089, 1.994], [6.199, 3.413, 0.634], [3.602, 2.97, 0.924], [6.142, 5.302, 5.154], [5.64, 7.504, 2.219], [1.198, 1.209, 5.491], [8.308, 4.103, 4.468], [8.726, 10.335, 6.547], [1.31, 9.602, 1.914], [5.713, 9.987, 6.469], [8.724, 2.67, 1.374], [10.644, 8.794, 10.673], [4.22, 9.266, 8.499], [0.007, 1.0, 8.228], [1.417, 0.192, 10.246], [4.526, 3.352, 3.776], [7.818, 4.385, 7.009], [6.347, 2.715, 5.626], [10.422, 5.901, 6.39], [4.684, 5.34, 1.113], [3.167, 10.371, 5.004], [0.991, 6.655, 4.291], [9.582, 8.672, 8.311], [2.405, 0.211, 7.573], [6.615, 5.881, 8.612], [1.99, 5.166, 10.465], [10.145, 3.707, 7.795], [7.193, 5.447, 2.618], [10.218, 8.363, 5.761], [0.45, 3.767, 5.189], [8.26, 0.868, 3.215], [9.954, 4.894, 2.665], [6.993, 6.282, 0.312]], "Si": [[9.052, 8.827, 6.801], [6.883, 1.167, 8.835], [10.377, 6.909, 5.122], [4.696, 3.858, 0.219], [2.294, 6.004, 3.553], [4.983, 2.259, 4.868], [0.374, 3.944, 3.233], [5.293, 10.312, 7.964], [5.374, 9.037, 1.746], [2.63, 8.676, 1.784], [6.116, 6.096, 1.61], [3.812, 0.123, 3.568], [4.846, 6.185, 5.516], [7.139, 4.11, 5.585], [1.484, 0.896, 8.766], [7.621, 2.761, 0.2], [7.739, 5.698, 9.778], [8.568, 5.312, 3.439], [6.94, 10.112, 10.575], [2.659, 0.769, 6.038], [8.558, 3.51, 8.152], [9.434, 1.501, 2.263], [4.994, 5.672, 8.566], [4.249, 8.431, 9.897], [6.465, 8.778, 5.685], [6.879, 0.054, 3.487], [0.364, 4.51, 6.773], [0.035, 2.123, 4.929], [9.352, 8.281, 9.845], [0.488, 10.153, 0.607]]}}, "structure_relaxed_by_dft": {"cubic_cell_side_angstrom": 10.726, "positions_angstrom": {"Al": [[4.022, 2.434, 7.955], [9.366, 1.008, 7.149], [3.237, 2.99, 2.641], [2.315, 4.18, 9.109], [3.01, 6.434, 0.211]], "N": [[8.071, 1.912, 8.026], [4.358, 4.06, 9.155], [5.228, 1.191, 8.408], [5.386, 0.8, 3.929], [10.62, 2.292, 3.226], [3.78, 2.038, 6.123], [1.961, 4.389, 2.954], [2.909, 8.306, 0.185], [4.257, 6.753, 9.556], [7.212, 1.115, 10.508], [3.928, 9.478, 2.54], [8.142, 3.993, 9.744], [5.45, 9.215, 0.064]], "O": [[2.525, 7.009, 2.233], [4.461, 5.727, 7.001], [5.28, 7.714, 5.351], [8.165, 9.071, 10.634], [6.812, 10.143, 8.779], [9.417, 1.927, 5.692], [7.088, 9.42, 4.327], [2.87, 1.321, 3.044], [9.024, 6.651, 4.18], [1.781, 4.601, 7.487], [9.027, 6.663, 9.717], [7.637, 8.008, 6.503], [3.576, 6.001, 4.499], [10.075, 0.415, 1.251], [2.346, 2.352, 8.864], [6.607, 10.076, 1.965], [6.18, 3.42, 0.62], [3.591, 2.935, 0.916], [6.149, 5.303, 5.129], [5.63, 7.479, 2.225], [1.174, 1.184, 5.507], [8.309, 4.09, 4.458], [8.705, 10.317, 6.511], [1.288, 9.575, 1.937], [5.729, 9.98, 6.445], [8.698, 2.689, 1.395], [10.627, 8.78, 10.65], [4.223, 9.223, 8.451], [10.72, 0.985, 8.225], [1.419, 0.211, 10.251], [4.534, 3.35, 3.755], [7.817, 4.389, 6.999], [6.332, 2.72, 5.632], [10.386, 5.885, 6.362], [4.651, 5.321, 1.122], [3.153, 10.335, 5.005], [0.994, 6.629, 4.262], [9.566, 8.663, 8.291], [2.406, 0.214, 7.578], [6.589, 5.873, 8.589], [1.976, 5.151, 10.463], [10.141, 3.691, 7.78], [7.184, 5.407, 2.594], [10.22, 8.354, 5.738], [0.467, 3.755, 5.175], [8.249, 0.863, 3.217], [9.948, 4.88, 2.652], [6.954, 6.275, 0.304]], "Si": [[9.044, 8.811, 6.776], [6.87, 1.159, 8.828], [10.358, 6.897, 5.095], [4.67, 3.845, 0.208], [2.297, 5.977, 3.523], [4.974, 2.26, 4.861], [0.39, 3.928, 3.224], [5.292, 10.287, 7.943], [5.353, 9.004, 1.742], [2.616, 8.663, 1.775], [6.092, 6.067, 1.609], [3.8, 0.116, 3.571], [4.842, 6.172, 5.492], [7.138, 4.107, 5.576], [1.476, 0.9, 8.763], [7.61, 2.767, 0.205], [7.715, 5.691, 9.754], [8.556, 5.295, 3.421], [6.919, 10.094, 10.593], [2.646, 0.761, 6.036], [8.551, 3.499, 8.137], [9.412, 1.509, 2.265], [4.966, 5.658, 8.546], [4.229, 8.405, 9.858], [6.459, 8.759, 5.662], [6.864, 0.056, 3.471], [0.371, 4.504, 6.751], [0.029, 2.108, 4.924], [9.33, 8.27, 9.826], [0.482, 10.136, 0.621]]}}, "run_times": ["melt and quench on the learned potential PET-MAD-S 1.6 (with VASP's single points, to correct its pressure), 6 runs (96 to 104 atoms): 5,469 to 7,789 s each on 4 vCPUs (AMD EPYC).", "r²SCAN+rVV10 relaxation in VASP, 6 runs (96 to 104 atoms): 220 to 524 s each on 16 vCPUs (AMD EPYC, Intel Xeon).", "r²SCAN response to a field in VASP, 4 runs (96 to 104 atoms): 1,194 to 2,447 s each on 16 vCPUs (AMD EPYC, Intel Xeon).", "r²SCAN+rVV10 force constants in VASP, 4 runs (96 to 104 atoms): 389 to 604 s each on 16 vCPUs (AMD EPYC, Intel Xeon).", "r²SCAN+rVV10 elastic constants in VASP, 6 runs (96 to 104 atoms): 537 to 1,073 s each on 16 vCPUs (AMD EPYC, Intel Xeon).", "HSE06 levels in VASP, 4 runs (96 to 104 atoms): 106 to 133 s each on 16 vCPUs (AMD EPYC).", "r²SCAN optical spectrum in VASP, 4 runs (96 to 104 atoms): 468 to 607 s each on 16 vCPUs (AMD EPYC, Intel Xeon).", "r²SCAN response to a field in VASP (again, by damped steps, as the Born charges had missed their sum rule), 2 runs (96 to 104 atoms): 1,887 to 3,807 s each on 16 vCPUs (AMD EPYC)."]}